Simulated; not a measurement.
{"series": "recombinative desorption, as the strain changes (reaction: CH₃* + H* → CH₄(g); crystal: GaAs; face: (110); cover of the other sites: none; at two bonded surface atoms (Ga–CH₃ and As–H))", "what_changes": "the strain", "about": "These values are gathered from the members' own records, and the series may have further members that aren't given here. A pair of members is compared in the methods that have both. The methods disagree on it if two put it in opposite orders, each by more than any stated margin, and it's otherwise too close to tell if one is within that margin. Signs are counted likewise. A percentage is null where the mean size is within the margin. Agreement between methods doesn't show that they're right.", "quantities": [{"quantity": "the barrier from the lowest earlier minimum on the surface to the saddle, in eV", "methods_and_checks": ["Plane-wave PAW DFT on slabs in the DFT code, with no zero-point terms. A learned potential proposed the structures, r²SCAN+rVV10 converged them, and any other method is a single point on those. This sort of step missed our check against measurements. Against 6 measured barriers to the desorption of H₂ from Si, Ge and diamond, and of HCl and HBr from Ge, with zero-point terms added and the lowest of our mechanisms for each, r²SCAN+rVV10 was off by 0.33 eV on average (15% of their mean size), and too high in 4. On the same structures the error was 0.34 eV (15%) in HSE06-D3(BJ), 0.43 eV (19%) in rev-vdW-DF2, 0.49 eV (21%) in RPBE. Of 8 differences over 0.3 eV between those cases, r²SCAN+rVV10 had the right sign in 8, and was off by 0.63 eV (39%) on average. Most of the references rest on desorption peaks with an assumed prefactor, and are uncertain by about 15%. The largest misses, on diamond, are each for one mechanism. RPBE has no dispersion term, so can put a state that dispersion binds, as it does a large adsorbed molecule, far too high. The methods' agreement is therefore also counted without it."], "members": [{"member": "strained by −3.0% in its plane", "note": "Its own record lists a doubt.", "r²SCAN+rVV10": 1.49, "HSE06-D3(BJ)": 1.56, "rev-vdW-DF2": 1.4, "RPBE": 1.43, "ωB97M-V": 1.75}, {"member": "strained by −1.5% in its plane", "note": "Its own record lists a doubt.", "r²SCAN+rVV10": 1.52, "HSE06-D3(BJ)": 1.59, "rev-vdW-DF2": 1.42, "RPBE": 1.46, "ωB97M-V": 1.78}, {"member": "none", "note": "Its own record lists a doubt.", "r²SCAN+rVV10": 1.54, "HSE06-D3(BJ)": 1.62, "rev-vdW-DF2": 1.45, "RPBE": 1.48, "ωB97M-V": 1.81}, {"member": "strained by +1.5% in its plane", "note": "Its own record lists a doubt.", "r²SCAN+rVV10": 1.56, "HSE06-D3(BJ)": 1.64, "rev-vdW-DF2": 1.47, "RPBE": 1.5, "ωB97M-V": 1.84}, {"member": "strained by +3.0% in its plane", "note": "Its own record lists a doubt.", "r²SCAN+rVV10": 1.58, "HSE06-D3(BJ)": 1.67, "rev-vdW-DF2": 1.5, "RPBE": 1.53, "ωB97M-V": 1.86}], "agreement": {"margin": 0.03, "all methods but RPBE": {"on_each_member's_sign": {"agree": 5, "disagree": 0}, "on_each_pair's_order": {"agree": 6, "disagree": 0, "too_close_to_tell": 4}}, "all methods": {"on_each_member's_sign": {"agree": 5, "disagree": 0}, "on_each_pair's_order": {"agree": 6, "disagree": 0, "too_close_to_tell": 4}}, "HSE06-D3(BJ) against r²SCAN+rVV10": {"on_each_member's_sign": {"agree": 5, "disagree": 0}, "on_each_pair's_order": {"agree": 6, "disagree": 0, "too_close_to_tell": 4}, "mean_difference": 0.078, "mean_absolute_difference_as_percent_of_the_mean_size": 5.1, "mean_absolute_difference_in_changes_between_members_as_percent_of_their_mean_size": 22.7}, "rev-vdW-DF2 against r²SCAN+rVV10": {"on_each_member's_sign": {"agree": 5, "disagree": 0}, "on_each_pair's_order": {"agree": 6, "disagree": 0, "too_close_to_tell": 4}, "mean_difference": -0.09, "mean_absolute_difference_as_percent_of_the_mean_size": 5.9, "mean_absolute_difference_in_changes_between_members_as_percent_of_their_mean_size": 18.2}, "ωB97M-V against r²SCAN+rVV10": {"on_each_member's_sign": {"agree": 5, "disagree": 0}, "on_each_pair's_order": {"agree": 6, "disagree": 0, "too_close_to_tell": 4}, "mean_difference": 0.27, "mean_absolute_difference_as_percent_of_the_mean_size": 17.6, "mean_absolute_difference_in_changes_between_members_as_percent_of_their_mean_size": 27.3}, "RPBE against r²SCAN+rVV10": {"on_each_member's_sign": {"agree": 5, "disagree": 0}, "on_each_pair's_order": {"agree": 6, "disagree": 0, "too_close_to_tell": 4}, "mean_difference": -0.058, "mean_absolute_difference_as_percent_of_the_mean_size": 3.8, "mean_absolute_difference_in_changes_between_members_as_percent_of_their_mean_size": 9.1}}}, {"quantity": "the largest rise on the whole way from the reactants to the products, any desorption included, in eV", "methods_and_checks": ["Plane-wave PAW DFT on slabs in the DFT code, with no zero-point terms. A learned potential proposed the structures, r²SCAN+rVV10 converged them, and any other method is a single point on those. This sort of step missed our check against measurements. Against 6 measured barriers to the desorption of H₂ from Si, Ge and diamond, and of HCl and HBr from Ge, with zero-point terms added and the lowest of our mechanisms for each, r²SCAN+rVV10 was off by 0.33 eV on average (15% of their mean size), and too high in 4. On the same structures the error was 0.34 eV (15%) in HSE06-D3(BJ), 0.43 eV (19%) in rev-vdW-DF2, 0.49 eV (21%) in RPBE. Of 8 differences over 0.3 eV between those cases, r²SCAN+rVV10 had the right sign in 8, and was off by 0.63 eV (39%) on average. Most of the references rest on desorption peaks with an assumed prefactor, and are uncertain by about 15%. The largest misses, on diamond, are each for one mechanism. RPBE has no dispersion term, so can put a state that dispersion binds, as it does a large adsorbed molecule, far too high. The methods' agreement is therefore also counted without it."], "members": [{"member": "strained by −3.0% in its plane", "note": "Its own record lists a doubt.", "r²SCAN+rVV10": 1.49, "HSE06-D3(BJ)": 1.56, "rev-vdW-DF2": 1.4, "RPBE": 1.43, "ωB97M-V": 1.75}, {"member": "strained by −1.5% in its plane", "note": "Its own record lists a doubt.", "r²SCAN+rVV10": 1.52, "HSE06-D3(BJ)": 1.59, "rev-vdW-DF2": 1.42, "RPBE": 1.46, "ωB97M-V": 1.78}, {"member": "none", "note": "Its own record lists a doubt.", "r²SCAN+rVV10": 1.54, "HSE06-D3(BJ)": 1.62, "rev-vdW-DF2": 1.45, "RPBE": 1.48, "ωB97M-V": 1.81}, {"member": "strained by +1.5% in its plane", "note": "Its own record lists a doubt.", "r²SCAN+rVV10": 1.56, "HSE06-D3(BJ)": 1.64, "rev-vdW-DF2": 1.47, "RPBE": 1.5, "ωB97M-V": 1.84}, {"member": "strained by +3.0% in its plane", "note": "Its own record lists a doubt.", "r²SCAN+rVV10": 1.58, "HSE06-D3(BJ)": 1.67, "rev-vdW-DF2": 1.5, "RPBE": 1.53, "ωB97M-V": 1.86}], "agreement": {"margin": 0.03, "all methods but RPBE": {"on_each_member's_sign": {"agree": 5, "disagree": 0}, "on_each_pair's_order": {"agree": 6, "disagree": 0, "too_close_to_tell": 4}}, "all methods": {"on_each_member's_sign": {"agree": 5, "disagree": 0}, "on_each_pair's_order": {"agree": 6, "disagree": 0, "too_close_to_tell": 4}}, "HSE06-D3(BJ) against r²SCAN+rVV10": {"on_each_member's_sign": {"agree": 5, "disagree": 0}, "on_each_pair's_order": {"agree": 6, "disagree": 0, "too_close_to_tell": 4}, "mean_difference": 0.078, "mean_absolute_difference_as_percent_of_the_mean_size": 5.1, "mean_absolute_difference_in_changes_between_members_as_percent_of_their_mean_size": 22.7}, "rev-vdW-DF2 against r²SCAN+rVV10": {"on_each_member's_sign": {"agree": 5, "disagree": 0}, "on_each_pair's_order": {"agree": 6, "disagree": 0, "too_close_to_tell": 4}, "mean_difference": -0.09, "mean_absolute_difference_as_percent_of_the_mean_size": 5.9, "mean_absolute_difference_in_changes_between_members_as_percent_of_their_mean_size": 18.2}, "ωB97M-V against r²SCAN+rVV10": {"on_each_member's_sign": {"agree": 5, "disagree": 0}, "on_each_pair's_order": {"agree": 6, "disagree": 0, "too_close_to_tell": 4}, "mean_difference": 0.27, "mean_absolute_difference_as_percent_of_the_mean_size": 17.6, "mean_absolute_difference_in_changes_between_members_as_percent_of_their_mean_size": 27.3}, "RPBE against r²SCAN+rVV10": {"on_each_member's_sign": {"agree": 5, "disagree": 0}, "on_each_pair's_order": {"agree": 6, "disagree": 0, "too_close_to_tell": 4}, "mean_difference": -0.058, "mean_absolute_difference_as_percent_of_the_mean_size": 3.8, "mean_absolute_difference_in_changes_between_members_as_percent_of_their_mean_size": 9.1}}}, {"quantity": "the reaction energy, in eV", "methods_and_checks": ["Plane-wave PAW DFT on slabs in the DFT code, with no zero-point terms. A learned potential proposed the structures, r²SCAN+rVV10 converged them, and any other method is a single point on those. This sort of step missed our check against measurements. Against 6 measured barriers to the desorption of H₂ from Si, Ge and diamond, and of HCl and HBr from Ge, with zero-point terms added and the lowest of our mechanisms for each, r²SCAN+rVV10 was off by 0.33 eV on average (15% of their mean size), and too high in 4. On the same structures the error was 0.34 eV (15%) in HSE06-D3(BJ), 0.43 eV (19%) in rev-vdW-DF2, 0.49 eV (21%) in RPBE. Of 8 differences over 0.3 eV between those cases, r²SCAN+rVV10 had the right sign in 8, and was off by 0.63 eV (39%) on average. Most of the references rest on desorption peaks with an assumed prefactor, and are uncertain by about 15%. The largest misses, on diamond, are each for one mechanism. RPBE has no dispersion term, so can put a state that dispersion binds, as it does a large adsorbed molecule, far too high. The methods' agreement is therefore also counted without it."], "members": [{"member": "strained by −3.0% in its plane", "note": "Its own record lists a doubt.", "r²SCAN+rVV10": -0.23, "HSE06-D3(BJ)": -0.16, "rev-vdW-DF2": -0.37, "RPBE": -0.79, "ωB97M-V": -0.17}, {"member": "strained by −1.5% in its plane", "note": "Its own record lists a doubt.", "r²SCAN+rVV10": -0.18, "HSE06-D3(BJ)": -0.12, "rev-vdW-DF2": -0.33, "RPBE": -0.74, "ωB97M-V": -0.13}, {"member": "none", "note": "Its own record lists a doubt.", "r²SCAN+rVV10": -0.15, "HSE06-D3(BJ)": -0.09, "rev-vdW-DF2": -0.29, "RPBE": -0.69, "ωB97M-V": -0.09}, {"member": "strained by +1.5% in its plane", "note": "Its own record lists a doubt.", "r²SCAN+rVV10": -0.11, "HSE06-D3(BJ)": -0.06, "rev-vdW-DF2": -0.26, "RPBE": -0.65, "ωB97M-V": -0.05}, {"member": "strained by +3.0% in its plane", "note": "Its own record lists a doubt.", "r²SCAN+rVV10": -0.08, "HSE06-D3(BJ)": -0.03, "rev-vdW-DF2": -0.23, "RPBE": -0.6, "ωB97M-V": -0.02}], "agreement": {"margin": 0.03, "all methods but RPBE": {"on_each_member's_sign": {"agree": 4, "disagree": 0, "too_close_to_tell": 1}, "on_each_pair's_order": {"agree": 7, "disagree": 0, "too_close_to_tell": 3}}, "all methods": {"on_each_member's_sign": {"agree": 4, "disagree": 0, "too_close_to_tell": 1}, "on_each_pair's_order": {"agree": 7, "disagree": 0, "too_close_to_tell": 3}}, "HSE06-D3(BJ) against r²SCAN+rVV10": {"on_each_member's_sign": {"agree": 4, "disagree": 0, "too_close_to_tell": 1}, "on_each_pair's_order": {"agree": 7, "disagree": 0, "too_close_to_tell": 3}, "mean_difference": 0.058, "mean_absolute_difference_as_percent_of_the_mean_size": 38.7, "mean_absolute_difference_in_changes_between_members_as_percent_of_their_mean_size": 13.5}, "rev-vdW-DF2 against r²SCAN+rVV10": {"on_each_member's_sign": {"agree": 5, "disagree": 0}, "on_each_pair's_order": {"agree": 7, "disagree": 0, "too_close_to_tell": 3}, "mean_difference": -0.146, "mean_absolute_difference_as_percent_of_the_mean_size": 97.3, "mean_absolute_difference_in_changes_between_members_as_percent_of_their_mean_size": 8.1}, "ωB97M-V against r²SCAN+rVV10": {"on_each_member's_sign": {"agree": 4, "disagree": 0, "too_close_to_tell": 1}, "on_each_pair's_order": {"agree": 8, "disagree": 0, "too_close_to_tell": 2}, "mean_difference": 0.058, "mean_absolute_difference_as_percent_of_the_mean_size": 38.7, "mean_absolute_difference_in_changes_between_members_as_percent_of_their_mean_size": 5.4}, "RPBE against r²SCAN+rVV10": {"on_each_member's_sign": {"agree": 5, "disagree": 0}, "on_each_pair's_order": {"agree": 8, "disagree": 0, "too_close_to_tell": 2}, "mean_difference": -0.544, "mean_absolute_difference_as_percent_of_the_mean_size": 362.7, "mean_absolute_difference_in_changes_between_members_as_percent_of_their_mean_size": 27.0}}}]}